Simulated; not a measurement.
{"fragment": "SiBrN(CH3)2", "formula": "SiC2H6NBr", "face": "hexagonal MoSi₂(10-11)", "about": "Part of a network of reactions for the thermal atomic layer deposition of MoSi2 on itself. The slab was cut from the crystal at rev-vdW-DF2's lattice (a = 4.612, c = 6.600 Å), and is 6.8 Å thick, with its lowest 45% of atoms held and Si outermost. In rev-vdW-DF2 it had the lowest surface energy, by only 0.7%, of 24 endings of 6 low-index faces that aren't polar, each in its smallest cell, at chemical potentials midway between those of the film's equilibria with its two neighbouring solids. In rev-vdW-DF2's tests of this slab with Cl, CO and an adatom, a finer k-mesh than the energies' moved an energy of adsorption by up to 0.02 eV (1.5%), a wider cell (where the site was the same) by 0.02 eV (1.3%), and more held layers by 0.03 eV (2.0%), where the percentages are of those energies' mean size. The solid MoSi2 of a cycle's reactions is the usual form, against which this one's static energy is +0.028 eV an atom in rev-vdW-DF2. The film is taken to be this form of the crystal, though it may grow in another, or be amorphous.", "method": "Plane-wave PAW DFT. rev-vdW-DF2 made the structures and vibrations, from starts that learned potentials proposed, and r²SCAN+rVV10, optB88-vdW and RPBE are single points on those structures. optB88-vdW is close kin to rev-vdW-DF2, so their agreement shows little, and RPBE has no dispersion, so it binds large fragments too weakly. A star marks what is adsorbed. Each fragment is alone in its cell on a clean face, where a film that grows is crowded and rough. Energies are electronic, with no zero-point energy unless they say so. The slab is Mo18Si42, with its lowest 27 atoms held, in a cell of 1.07 nm² by 22.5 Å, with a dipole correction. Its k-mesh is 2×2 shifted for structures and 3×3 for energies, which are extrapolated from a Gaussian smearing of 0.2 eV. Each energy had a search for lower electronic states. rev-vdW-DF2's also tested for a magnet, and the other methods have spin only where it found one. Free molecules and solids were relaxed in rev-vdW-DF2 too, in cells and meshes of their own, and each method has one cutoff for them and the slab. Atoms count as bonded within 1.22 times the sum of their covalent radii plus 0.1 Å, and hollows of different stacking aren't told apart. Wavenumbers are with the slab held still, so by the reduced mass the stretch of a bond to one of its atoms is too low, by up to about half where that atom is much the lighter.", "search": "The learned potential PET-MAD relaxed 112 starts, which were made by docking it at random sites. It then tried 96 changes to the lowest. Another learned potential relaxed 144 more starts. DFT relaxed 4 of the proposed structures.", "known_errors": ["Against 9 binding energies of H, O and small molecules on Ru, Rh and Ir, derived from measurements, the mean absolute error was 0.33 eV (29% of the mean size) in rev-vdW-DF2, 0.49 (43%) in r²SCAN+rVV10, 0.33 (29%) in optB88-vdW and 0.29 (25%) in RPBE. In rev-vdW-DF2, all of them were too strong. RPBE's error is mostly that of NH₃ and two alkanes, which it binds too weakly or not at all. In rev-vdW-DF2, 7 differences between them of over 0.2 eV (0.61 on average) were 25% off, and 100% had the right sign. So rev-vdW-DF2 missed our pass mark (0.2 eV and 25%, with differences under 50% off and 85% right in sign). Trends between faces are barely tested. No measured case had a halogen, a precursor or a large ligand, or was on Mo or a compound.", "A random 75 early fragments were searched again, about three times as hard and from another seed. In rev-vdW-DF2 that found a state over 0.1 eV lower (3% of a mean formation energy) in 6 of them, by at most 0.8 eV. The larger ones among them had had about 50 to 65 starts on PET-MAD, where later ones have 112."], "first_starts_that_became_something_else_on_PET-MAD": {"SiN(CH3)2* + Br*": 6, "N(CH3)2* + SiBr*": 2}, "formation_energy_eV": {"reaction": "2 CH4(g) + NH3(g) + SiH4(g) + HBr(g) → SiBrN(CH3)2* + 5 H2(g)", "rev-vdW-DF2": -0.97, "r²SCAN+rVV10": -0.81, "optB88-vdW": -0.88, "RPBE": 0.91, "range": "1.88 eV, 211% of their mean size (0.16 eV without RPBE)", "signs": "differ, but only by RPBE's"}, "in_rev-vdW-DF2": {"bonded": "N to 1 Si; Si to 2 Mo and 3 Si", "bonds_to_the_slab_Å": {"N5–Si(s)": [1.97], "Si10–Mo(s)": [2.58, 2.62], "Si10–Si(s)": [2.62, 2.67, 2.89]}, "own_bonds_Å": {"C1–N5": 1.49, "N5–C6": 1.49, "N5–Si10": 1.97, "Si10–Br11": 2.31}, "bader_charge_e": -0.44, "bader_charges_e": {"C1": 0.26, "N5": -1.47, "C6": 0.27, "Si10": 0.95, "Br11": -0.63}, "work_function_eV": {"clean": 5.07, "with_it": 4.45}, "d_band_centre_of_the_bonded_atoms_when_clean_eV": -0.19, "largest_move_of_a_slab_atom_Å": 0.22, "wavenumbers_cm-1": "40 70 113 133 147 197 213 220 270 323 336 347 389 479 508 856 982 1064 1082 1132 1182 1373 1402 1410 1418 1438 1441 2927 2935 3001 3011 3023 3030", "poses_and_their_eV_above_it_on_the_structures_mesh": [["N to 1 Si; Si to 2 Mo and 3 Si", 0.0], ["N to 1 Si; Si to 1 Mo and 2 Si", 0.07], ["N to 1 Si; Si to 2 Mo and 1 Si", 0.47], ["N to 1 Si; Si to 4 Si", 0.57]], "structure_Å": "C1 0.00 0.00 2.18; H2 0.95 0.03 1.63; H3 0.13 0.55 3.13; H4 -0.27 -1.05 2.39; N5 -1.10 0.64 1.40; C6 -2.29 0.64 2.29; H7 -3.18 0.99 1.76; H8 -2.09 1.28 3.16; H9 -2.48 -0.39 2.63; Si10 -0.42 2.29 0.57; Br11 0.44 3.23 2.49; Si(s) -1.40 0.02 -0.44; Mo(s) 0.75 1.40 -1.56; Mo(s) -0.64 4.22 -1.20; Si(s) 1.82 3.68 -0.60; Si(s) -2.91 2.85 -0.02"}, "run_times": ["a search for a fragment's poses with the learned potential PET-MAD (71 atoms): 514 s on 16 vCPUs (AMD EPYC).", "relaxations with a learned potential, and not DFT (71 atoms): 20 s on one shared H100.", "rev-vdW-DF2 relaxation of a slab, 5 runs (60 to 71 atoms): 35 to 178 s each on 16 vCPUs (AMD EPYC, Intel Xeon).", "rev-vdW-DF2 single point on a slab, with a search for lower electronic states, 4 runs (60 to 71 atoms): 17 to 375 s each on 16 vCPUs (AMD EPYC, Intel Xeon).", "r²SCAN+rVV10 single point on a slab, with a search for lower electronic states, 2 runs (60 to 71 atoms): 61 to 97 s each on 16 vCPUs (AMD EPYC).", "optB88-vdW single point on a slab, with a search for lower electronic states, 2 runs (60 to 71 atoms): 34 to 101 s each on 16 vCPUs (AMD EPYC, Intel Xeon).", "RPBE single point on a slab, with a search for lower electronic states, 2 runs (60 to 71 atoms): 26 to 34 s each on 16 vCPUs (AMD EPYC, Intel Xeon).", "rev-vdW-DF2 force constants of an adsorbate by finite differences in the DFT code, 2 runs (71 atoms): 335 to 1,013 s each on 16 vCPUs (Intel Xeon)."]}